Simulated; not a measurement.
{"formula": "Dy3CuSiSe7", "space_group": "P6_3", "property": "band gap under pressure", "method": {"name": "r²SCAN, from cells of slightly less and more volume with the shape and atoms relaxed, at 0 K", "program": "our DFT code", "known_error": "In our tests of r²SCAN on nine mostly stiff crystals without moments, the gap's dE/d ln V was on average 1.0 eV from the measured one and its dE/dP 7 meV per GPa, though a soft crystal's error per GPa can be many times that; none of those tests used our PAW files with 4f in the core."}, "notes": ["With 4f held in the core, the band edges are those of the other electrons, and the real crystal may have a 4f level between them.", "The remaining notes are on the crystal's structure and ground state.", "Dy is calculated as trivalent, with its 4f electrons held in the core, so their moment and levels are left out. Its PAW file is pslibrary's, regenerated with an added f projector that was set by agreement with VASP.", "r²SCAN puts Cu's and Ag's filled d levels too high, so such a compound's gap is typically 0.6 to 1.1 eV too narrow, and can close."], "caution": "Some of these results are doubtful; see the notes after them.", "structure": {"cell": {"a": 10.275, "c": 6.025}, "sites": [["Dy", "6c", 0.135, 0.3566, 0], ["Cu", "2a", 0, 0, 0.4453], ["Si", "2b", "1/3", "2/3", 0.5902], ["Se", "2b", "1/3", "2/3", 0.216], ["Se", "6c", 0.101, 0.2606, 0.4628], ["Se", "6c", 0.1006, 0.5778, 0.7431]], "relaxed_in": "r²SCAN", "starting_structure": "a calculated one from the Materials Project"}, "values": {"gap_slope_with_pressure_meV_per_GPa": -59.4, "gap_slope_with_log_volume_eV": 3.54, "least_direct_gap_slope_with_log_volume_eV": null, "hydrostatic_bulk_modulus_GPa": 59.5}, "ground_state": {"method": "r²SCAN", "program": "our DFT code", "energy_above_hull_meV_per_atom": 0, "band_gap_eV": 1.9, "magnetic_order_without_4f_moments": "none"}, "notes_on_the_results": {"notes": ["With 2% less and more volume (steps of 0.02 in ln V), and the shape and atoms relaxed, the pressure changes by +1.27 and −1.11 GPa, which is a bulk modulus of 59.5 GPa. Each 1% of volume changes a by 0.21% and c by 0.58%.", "The r²SCAN gap changes by −71 meV when squeezed and by +71 meV when stretched, so dE/d ln V is 3.54 eV and dE/dP is −59.4 meV per GPa.", "The least direct gap changes by −61 meV when squeezed and by +43 meV when stretched. Those make no single slope. The squeezed side alone gives a dE/d ln V of 3.06 eV and the stretched side 2.16, and neither counts as a result."]}, "run_times": {"this_property": ["Our DFT code, r²SCAN relaxation in a fixed cell, 7 runs (24 atoms, 96 k-points): from 37 s (1 step) to 1.7 min (5 steps) on 16 vCPUs, summing to 7.6 min.", "Our DFT code, r²SCAN single point with band energies, 3 runs (24 atoms, 36 k-points, bands at 36 k-points): 39 s to 1.9 min each on 16 vCPUs (Intel Xeon), summing to 3.3 min.", "Together these used 2.9 vCPU-hours."]}}